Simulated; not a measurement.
{"material": "amorphous SiO₂/largely crystalline HfO₂ with an oxide layer of 75% V and 25% Be", "family": "dipole layers between amorphous silica and largely crystalline hafnia", "design": {"dopant": "Be", "codopant": "V", "share": 75}, "added_cations_1e14_per_cm2": {"Be": 1.81, "V": 5.44}, "method": "Learned potentials made this structure. NEP89 quenched the two films, and PET-MAD relaxed them, and then, with every mass set to 25 u, melted the middle of the stack at 5000 K, held it at 3200 K for 4.5 ps, cooled it to 1400 K in 9 ps and then to 100 K, and relaxed it. r²SCAN at 500 eV (PAW, Γ point, dipole correction) then relaxed it for up to 12 steps, towards 0.12 eV/Å. Atoms tagged 0 stayed where the potentials put them, and those tagged 2 moved as one body. The undoped stacks' and crystalline oxides' values were calculated beforehand in the DFT code, with the same PAW files. A threshold shift is the vacuum step of a blank, which is the same stack with a layer of HfO₂, less this stack's.", "check_against_measurements": "This method missed its check: for six elements, differences between mean shifts were 0.32 V off, where 0.25 was allowed and predicting no change gives 0.44. That supports a large change's direction, and not its size. The other quantities are unchecked. No measured shift was compared for Be. No measured shift was compared for V.", "limits": "There is no silicon channel, gate metal or fixed charge, and the layer was put at the interface by hand. The potentials have no explicit long-range electrostatics. PET-MAD's energies favour large dipoles more than r²SCAN's do, so it probably exaggerates differences between layers. The slab's free faces can set its gap. The melt's height is fixed by an assumed volume for each oxide, which the added thickness mostly repeats.", "note": "This is one small glass. Its step scatters from glass to glass by 0.6 to 1.2 V, depending on the layer, so only the mean of many is a prediction. A state's shares are as the DFT code divides it among the atoms, and another division would give other shares.", "zero_of_the_shifts": "The blank only adds HfO₂ to HfO₂, which should shift nothing, yet its vacuum step lies 0.26 ± 0.05 V from that of the stack with no layer, for an unknown cause. So the zero of these shifts is unsure by about that much, and those from the blank were mostly more negative than the measured ones.", "threshold_shift_of_all_cells_V": {"mean": 0.0, "standard_error": 0.072, "cells": 127, "mean_from_the_stack_with_no_layer": 0.265}, "r2SCAN": {"vacuum_step_hafnia_less_silica_eV": -1.484, "slab_gap_eV": 2.157, "highest_filled_state_shares": {"O": 0.94, "Si": 0.0, "Hf": 0.04, "V": 0.02, "Be": 0.0}, "lowest_empty_state_shares": {"O": 0.26, "Si": 0.0, "Hf": 0.03, "V": 0.71, "Be": 0.0}, "threshold_shift_V": 0.07, "largest_force_left_eV_per_angstrom": 0.085, "dopants": {"Be": {"effective_coordination_number": 3.95, "oxygen_bond_angstrom": 1.636, "share_of_its_oxygens_on_Si": 0.0, "share_of_its_oxygens_on_Hf": 0.86}, "V": {"effective_coordination_number": 4.13, "oxygen_bond_angstrom": 1.75, "share_of_its_oxygens_on_Si": 0.11, "share_of_its_oxygens_on_Hf": 0.67}}, "Si_O_Si_bridges": 46, "oxygens_on_one_Si": 4, "O_O_bonds": 0}, "structure_from_the_learned_potentials": {"cell_angstrom": [10.5, 10.5, 29.0], "elements": "O O O O O Si Si O Si Si Si O Si Si O O O Si O Si Si O O Si Si Si O O O O O Si O O O O O O O O Si O O O Si O O O O O O O O Si O O O Si Si O Si Si Si O Si O Si O O O O O Hf O O O Hf O Hf O O O O O O O Hf O O O Hf Hf O O O O Hf O O O O O O Hf Hf O Hf O Hf O O Hf O O Hf Hf O O Hf O Hf O Hf O Hf O Hf O O Hf O Hf O O Hf O O O O O O O Hf Hf O O O O O O V V O V O O O O O Be Be V V V O O O O O", "tags": "1010110000001111001011010011000100110011101000010101110010110100101101102112222212121122122122212121111111122221112221122112111222121212212112111111111111111111111111111", "positions_angstrom": [[9.606, 7.561, 10.111], [6.463, 9.793, 5.044], [9.184, 5.849, 12.317], [7.145, 3.904, 5.425], [4.715, 7.496, 10.592], [9.341, 0.893, 8.831], [5.062, 9.721, 5.882], [4.737, 3.018, 5.968], [2.286, 0.317, 5.962], [1.471, 7.931, 7.23], [6.609, 5.971, 8.317], [3.157, 4.156, 7.698], [3.666, 6.325, 11.03], [8.76, 6.423, 10.845], [1.254, 8.219, 8.832], [2.661, 6.966, 12.109], [5.326, 6.929, 7.942], [5.747, 4.28, 6.16], [1.976, 8.649, 14.015], [3.699, 2.698, 7.158], [0.223, 8.724, 9.992], [5.426, 3.221, 10.36], [3.79, 0.089, 5.326], [5.983, 4.55, 10.998], [8.681, 3.822, 5.993], [6.807, 9.943, 8.311], [10.032, 10.156, 9.634], [3.255, 9.571, 12.016], [4.597, 8.189, 5.772], [6.177, 4.528, 7.71], [0.676, 4.201, 8.337], [4.198, 2.291, 9.928], [8.748, 3.639, 7.612], [8.982, 10.395, 5.105], [5.767, 4.222, 18.799], [6.603, 5.58, 9.872], [1.889, 9.407, 6.673], [8.011, 6.479, 7.596], [9.671, 2.332, 9.56], [7.698, 0.721, 8.817], [2.225, 4.291, 9.02], [4.516, 2.015, 8.376], [3.508, 3.115, 18.016], [9.978, 0.842, 7.321], [9.97, 1.032, 5.705], [5.452, 10.163, 7.421], [8.366, 7.775, 5.282], [2.705, 3.016, 9.98], [2.732, 6.909, 6.978], [0.896, 8.81, 11.458], [0.962, 0.732, 5.097], [4.714, 0.767, 13.484], [4.356, 0.978, 10.833], [2.152, 8.49, 12.433], [9.45, 2.54, 5.346], [2.49, 1.681, 6.835], [3.765, 5.451, 17.944], [7.912, 9.303, 5.623], [6.138, 8.245, 10.89], [6.56, 8.933, 9.503], [9.066, 6.73, 6.337], [8.244, 4.744, 13.027], [4.341, 6.862, 6.633], [4.889, 5.607, 5.728], [4.565, 10.46, 12.075], [9.337, 5.275, 5.655], [9.669, 3.851, 8.927], [5.851, 9.468, 11.925], [0.046, 7.358, 6.667], [2.724, 5.618, 9.862], [9.145, 5.056, 9.903], [7.828, 9.237, 7.257], [9.482, 9.429, 22.416], [9.863, 5.632, 16.658], [4.755, 4.785, 15.557], [0.095, 0.679, 22.137], [6.814, 7.678, 23.507], [5.662, 2.429, 23.946], [4.223, 2.427, 22.427], [2.854, 9.42, 23.889], [3.862, 9.493, 20.346], [0.41, 5.929, 23.952], [1.205, 4.199, 18.112], [5.663, 5.932, 23.946], [7.238, 4.127, 11.91], [0.455, 1.56, 14.509], [6.814, 4.179, 23.512], [2.853, 5.924, 23.9], [9.158, 9.338, 20.23], [0.096, 4.177, 22.14], [9.479, 2.429, 22.419], [2.637, 7.745, 19.869], [2.817, 0.677, 21.941], [5.343, 4.177, 22.13], [2.854, 2.419, 23.905], [1.536, 5.876, 20.08], [9.481, 5.929, 22.415], [3.974, 2.478, 20.335], [0.41, 2.426, 23.956], [9.031, 4.193, 18.555], [4.047, 5.871, 20.348], [6.728, 9.474, 19.146], [10.495, 7.035, 14.898], [2.676, 4.15, 19.754], [1.818, 8.182, 15.894], [7.997, 7.908, 15.573], [7.776, 7.619, 19.684], [5.344, 7.675, 22.121], [4.225, 5.925, 22.426], [2.82, 7.665, 21.941], [8.101, 2.433, 23.884], [7.546, 4.074, 19.91], [6.634, 2.152, 19.694], [4.323, 7.743, 18.73], [1.562, 7.674, 23.526], [1.561, 4.174, 23.532], [8.07, 4.179, 21.927], [1.206, 0.731, 18.283], [2.956, 4.332, 16.415], [8.07, 0.683, 21.927], [6.811, 0.68, 23.51], [9.191, 0.656, 18.34], [2.663, 0.703, 19.848], [8.101, 9.43, 23.877], [0.048, 5.926, 18.712], [5.792, 2.204, 17.089], [7.889, 0.548, 19.825], [2.818, 4.167, 21.948], [0.411, 9.427, 23.953], [4.227, 9.425, 22.418], [2.099, 6.183, 16.024], [1.563, 0.675, 23.528], [1.42, 9.45, 20.038], [0.098, 7.68, 22.132], [10.464, 2.386, 18.627], [5.663, 9.429, 23.94], [8.102, 5.933, 23.879], [3.261, 9.092, 16.818], [8.072, 7.677, 21.925], [6.671, 5.959, 20.2], [9.164, 2.366, 20.282], [5.341, 0.679, 22.125], [0.038, 9.503, 18.558], [4.936, 9.495, 17.823], [9.165, 7.644, 18.159], [9.248, 6.096, 20.261], [6.241, 2.679, 14.6], [7.155, 5.352, 14.094], [0.014, 9.05, 16.477], [7.398, 7.31, 11.337], [9.405, 7.559, 16.17], [6.357, 4.293, 15.232], [1.223, 7.637, 18.272], [5.111, 2.475, 18.524], [3.65, 2.265, 15.507], [1.184, 4.149, 15.133], [6.452, 6.944, 18.028], [4.306, 0.709, 18.542], [7.409, 4.342, 16.512], [8.933, 4.306, 16.963], [0.624, 5.68, 15.539], [5.185, 6.081, 18.812], [10.374, 2.963, 14.918], [5.009, 1.397, 15.103], [4.693, 5.24, 11.71], [9.164, 3.648, 13.778], [9.738, 2.893, 16.554], [1.425, 2.511, 20.056], [5.409, 10.494, 16.024]]}, "structure_after_r2SCAN": {"cell_angstrom": [10.5, 10.5, 29.0], "elements": "O O O O O Si Si O Si Si Si O Si Si O O O Si O Si Si O O Si Si Si O O O O O Si O O O O O O O O Si O O O Si O O O O O O O O Si O O O Si Si O Si Si Si O Si O Si O O O O O Hf O O O Hf O Hf O O O O O O O Hf O O O Hf Hf O O O O Hf O O O O O O Hf Hf O Hf O Hf O O Hf O O Hf Hf O O Hf O Hf O Hf O Hf O Hf O O Hf O Hf O O Hf O O O O O O O Hf Hf O O O O O O V V O V O O O O O Be Be V V V O O O O O", "tags": "1010110000001111001011010011000100110011101000010101110010110100101101102112222212121122122122212121111111122221112221122112111222121212212112111111111111111111111111111", "positions_angstrom": [[9.615, 7.54, 10.167], [6.463, 9.793, 5.044], [9.078, 5.811, 12.342], [7.145, 3.904, 5.425], [4.677, 7.528, 10.594], [9.33, 0.893, 8.822], [5.062, 9.721, 5.882], [4.737, 3.018, 5.968], [2.286, 0.317, 5.962], [1.471, 7.931, 7.23], [6.609, 5.971, 8.317], [3.157, 4.156, 7.698], [3.624, 6.358, 11.025], [8.726, 6.409, 10.859], [1.237, 8.214, 8.83], [2.611, 6.99, 12.107], [5.326, 6.929, 7.942], [5.747, 4.28, 6.16], [1.714, 8.604, 14.018], [3.699, 2.698, 7.158], [0.203, 8.722, 9.982], [5.361, 3.215, 10.367], [3.79, 0.089, 5.326], [5.91, 4.554, 10.981], [8.681, 3.822, 5.993], [6.807, 9.943, 8.311], [9.994, 10.136, 9.613], [3.246, 9.568, 12.216], [4.597, 8.189, 5.772], [6.177, 4.528, 7.71], [0.676, 4.201, 8.337], [4.151, 2.269, 9.926], [8.748, 3.639, 7.612], [8.982, 10.395, 5.105], [5.286, 4.313, 18.808], [6.58, 5.57, 9.873], [1.889, 9.407, 6.673], [8.011, 6.479, 7.596], [9.675, 2.326, 9.553], [7.688, 0.73, 8.807], [2.216, 4.294, 9.012], [4.516, 2.015, 8.376], [3.03, 3.189, 17.96], [9.978, 0.842, 7.321], [9.97, 1.032, 5.705], [5.452, 10.163, 7.421], [8.366, 7.775, 5.282], [2.671, 3.01, 9.963], [2.732, 6.909, 6.978], [0.909, 8.88, 11.423], [0.962, 0.732, 5.097], [4.715, 0.816, 13.51], [4.266, 0.96, 10.852], [2.084, 8.501, 12.465], [9.45, 2.54, 5.346], [2.49, 1.681, 6.835], [3.255, 5.537, 17.998], [7.912, 9.303, 5.623], [6.108, 8.271, 10.892], [6.55, 8.94, 9.502], [9.066, 6.73, 6.337], [8.085, 4.751, 13.048], [4.341, 6.862, 6.633], [4.889, 5.607, 5.728], [4.537, 10.482, 12.123], [9.337, 5.275, 5.655], [9.666, 3.848, 8.93], [5.824, 9.501, 11.918], [0.046, 7.358, 6.667], [2.708, 5.629, 9.852], [9.125, 5.042, 9.912], [7.828, 9.237, 7.257], [8.94, 9.525, 22.433], [9.468, 5.709, 16.691], [4.42, 4.924, 15.508], [-0.447, 0.775, 22.153], [6.272, 7.774, 23.524], [5.121, 2.524, 23.963], [3.681, 2.523, 22.444], [2.312, 9.516, 23.906], [3.367, 9.582, 20.314], [-0.132, 6.025, 23.969], [0.684, 4.292, 18.233], [5.121, 6.028, 23.963], [7.125, 4.109, 11.924], [0.203, 1.578, 14.699], [6.273, 4.275, 23.529], [2.311, 6.019, 23.917], [8.65, 9.424, 20.248], [-0.446, 4.273, 22.156], [8.938, 2.525, 22.436], [2.139, 7.822, 19.872], [2.275, 0.773, 21.958], [4.801, 4.273, 22.147], [2.312, 2.515, 23.922], [1.033, 5.99, 20.14], [8.939, 6.025, 22.432], [3.474, 2.598, 20.331], [-0.131, 2.522, 23.973], [8.541, 4.292, 18.584], [3.544, 5.946, 20.365], [6.245, 9.563, 19.164], [10.106, 7.099, 14.943], [2.189, 4.259, 19.755], [1.396, 8.272, 15.909], [7.605, 7.982, 15.547], [7.292, 7.71, 19.707], [4.802, 7.771, 22.138], [3.684, 6.021, 22.443], [2.278, 7.761, 21.957], [7.56, 2.528, 23.901], [7.052, 4.169, 19.925], [6.135, 2.239, 19.695], [3.891, 7.801, 18.79], [1.021, 7.77, 23.542], [1.019, 4.27, 23.549], [7.529, 4.275, 21.944], [0.72, 0.836, 18.303], [2.67, 4.482, 16.371], [7.528, 0.779, 21.944], [6.269, 0.775, 23.526], [8.703, 0.75, 18.371], [2.156, 0.813, 19.855], [7.56, 9.525, 23.894], [-0.432, 6.012, 18.761], [5.353, 2.284, 17.092], [7.392, 0.642, 19.844], [2.276, 4.262, 21.965], [-0.13, 9.522, 23.97], [3.686, 9.521, 22.435], [1.729, 6.287, 16.046], [1.021, 0.771, 23.544], [0.919, 9.532, 20.038], [-0.443, 7.775, 22.148], [9.983, 2.492, 18.682], [5.121, 9.525, 23.956], [7.561, 6.028, 23.896], [2.77, 9.198, 16.922], [7.531, 7.772, 21.941], [6.143, 6.071, 20.248], [8.638, 2.471, 20.308], [4.799, 0.775, 22.142], [-0.455, 9.606, 18.564], [4.451, 9.601, 17.915], [8.688, 7.741, 18.166], [8.715, 6.184, 20.278], [5.989, 2.805, 14.682], [6.986, 5.4, 14.083], [-0.425, 9.149, 16.486], [7.363, 7.318, 11.322], [8.994, 7.642, 16.193], [6.053, 4.427, 15.211], [0.754, 7.705, 18.276], [4.629, 2.574, 18.519], [3.374, 2.265, 15.413], [0.846, 4.215, 15.224], [6.017, 6.978, 18.052], [3.825, 0.832, 18.576], [7.011, 4.491, 16.554], [8.534, 4.396, 16.996], [0.258, 5.759, 15.615], [4.734, 6.167, 18.853], [10.082, 2.986, 15.021], [4.772, 1.449, 15.165], [4.64, 5.266, 11.702], [8.94, 3.611, 13.804], [9.325, 2.982, 16.605], [0.938, 2.589, 20.102], [5.032, 10.531, 16.131]]}, "run_times": ["melt and quench of 2 cells with the learned potential PET-MAD, 64 runs (169 atoms): 3,076 to 5,686 s each on 4 vCPUs (AMD EPYC, Intel Xeon).", "r²SCAN relaxation, 127 runs (169 atoms): 107 to 1,197 s each on 16 vCPUs (AMD EPYC, Intel Xeon).", "HSE06 single point, 4 runs (169 atoms): 589 to 665 s each on 16 vCPUs (AMD EPYC)."]}